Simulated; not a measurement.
{"formula": "Co4InO8", "space_group": "C2/m", "property": "band gap", "method": {"name": "HSE06, without phonons or spin–orbit coupling", "program": "dft", "known_error": "In our tests on 44 magnetic insulators of 3d metals, HSE06 missed the measured gap, mostly an edge of absorption, by 0.7 eV on average, and was usually too wide."}, "notes": ["Whether the gap is direct is judged in the zone of the magnetic cell, which is twice as large as the crystal's primitive cell and folds its bands.", "HSE06 with spin–orbit coupling isn't set up here for magnets.", "Spin–orbit coupling, which is left out, may change this gap.", "The remaining notes are on the crystal's structure and ground state.", "r²SCAN+U can choose the wrong magnetic order, or give one to a crystal that really has none.", "With a U, an order of the d orbitals can distort a crystal far more than it really does."], "structure": {"cell": {"a": 9.66, "b": 5.634, "c": 6.086, "beta": 122.88}, "sites": [["Co", "2a", 0, 0, 0], ["Co", "2b", 0, 0.5, 0], ["Co", "4e", 0.25, 0.25, 0], ["In", "2c", 0, 0, 0.5], ["O", "4i", 0.2258, 0, 0.1833], ["O", "4i", 0.2608, 0, 0.8015], ["O", "8j", 0.0164, 0.2423, 0.8014]], "relaxed_in": "r²SCAN+U (U = 2.3 eV on Co)", "starting_structure": "a calculated one from the Alexandria database"}, "values": {"band_gap_eV": 2.18, "gap_type": "indirect", "least_direct_gap_eV": 2.23, "band_gap_with_spin_orbit_eV": null, "sizes_of_the_largest_moments_within_atomic_spheres_μB": {"Co": 0.92}}, "ground_state": {"method": "r²SCAN+U", "program": "dft", "energy_above_hull_meV_per_atom": 115, "band_gap_eV": 1.05, "magnetic_order": "antiferromagnetic"}, "notes_on_the_results": {"notes": ["The remaining notes are on the crystal's structure and ground state.", "The crystal's relaxation began in space group R-3m with 13 atoms in the primitive cell, and didn't keep that symmetry."]}, "run_times": {"this_property": ["HSE06 single point with band energies (26 atoms, 32 k-points, bands at 4 k-points, spin-polarised): 6.0 min on 16 vCPUs (AMD EPYC)."]}}